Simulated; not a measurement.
{"formula": "Sc2Ni2Rh4B", "space_group": "I4/mmm", "property": "magnetic moments under pressure", "method": {"name": "r²SCAN, from cells of slightly less and more volume with the shape and atoms relaxed, at 0 K", "program": "dft", "known_error": "In our tests of r²SCAN on three strongly magnetic metals, the net moment's fall with pressure was within 12% of the measured one in two of them, but three times too small in YFe₂, and in 29 crystals whose d ln m/d ln V was 1 or more, another meta-GGA found no magnetic order in half, and typically differed by a factor of two in the rest."}, "notes": ["The remaining notes are on the crystal's structure and ground state.", "r²SCAN can give a metal moments that are too large, or that the real one lacks, and can choose the wrong order."], "structure": {"cell": {"a": 5.645, "c": 7.539}, "sites": [["Sc", "4d", 0, 0.5, 0.25], ["Ni", "4e", 0, 0, 0.262], ["Rh", "8h", 0.2576, 0.2576, 0], ["B", "2a", 0, 0, 0]], "relaxed_in": "r²SCAN", "starting_structure": "a calculated one from the Alexandria database"}, "values": {"log_moment_slope_with_log_volume": 1.3, "hydrostatic_bulk_modulus_GPa": 197}, "ground_state": {"method": "r²SCAN", "program": "dft", "energy_above_hull_meV_per_atom": 0, "magnetic_order": "ferromagnetic"}, "notes_on_the_results": {"notes": ["With 2% less and more volume (steps of 0.02 in ln V), and the shape and atoms relaxed, in the same magnetic order, the pressure changes by +4.11 and −3.75 GPa, which is a bulk modulus of 197 GPa. Each 1% of volume changes a by 0.32% and c by 0.36%.", "The integral of the spin density's size, which is 0.31 μB per atom, changes by −2.61% when squeezed and by +2.60% when stretched, so d ln m/d ln V is 1.30. The net moment changes by −0.031 and +0.029 μB per formula unit."]}, "run_times": {"this_property": ["r²SCAN relaxation in a fixed cell, 5 runs (9 atoms, 9×9×9 k-mesh, spin-polarised): from 14 s (2 steps) to 26 s (4 steps) on 16 vCPUs (AMD EPYC), summing to 88 s."]}}